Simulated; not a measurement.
{"formula": "C13H12O2", "space_group": "P-1", "property": "spin–orbit splittings at the band edges", "method": {"name": "r²SCAN with spin–orbit coupling", "program": "dft", "known_error": "In our tests on 11 semiconductors with no atom heavier than tellurium, r²SCAN's split-off energies were typically 5% under the measured ones (in Carrier and Wei, arXiv:cond-mat/0403409), while its gaps are usually too narrow, and its spin splittings have had only one test against measurement (Sakano et al., arXiv:1205.3005)."}, "notes": ["The bands, and so the gap, were made self-consistent with spin–orbit coupling, with no atom moved.", "The crystal has an inversion, which with time reversal keeps every level twofold, so no band's spins are split.", "Coordinates of k are in the reciprocal axes of the conventional cell."], "caution": "The crystal's structure or ground state is in some doubt; see the notes after the results.", "values": {"r²SCAN_gap_without_the_coupling_eV": 1.99, "r²SCAN_gap_with_the_coupling_eV": 1.99, "valence_top_at": "zone-boundary point k = (0, 0.5, 0.5)", "conduction_bottom_at": "near k = (0.02, 0.4, −0.33)", "valence_spin_splitting_meV": 0, "valence_spin_splitting_coefficient_α_eV_Å": 0, "conduction_spin_splitting_meV": 0, "conduction_spin_splitting_coefficient_α_eV_Å": 0}, "structure": {"cell": {"a": 7.622, "b": 7.935, "c": 8.75, "alpha": 73.18, "beta": 72.38, "gamma": 82.09}, "sites": [["C", "2i", 0.0059, 0.2005, 0.1257], ["C", "2i", 0.0365, 0.3369, 0.8356], ["C", "2i", 0.0487, 0.1573, 0.2766], ["C", "2i", 0.1196, 0.3017, 0.98], ["C", "2i", 0.1328, 0.7711, 0.0876], ["C", "2i", 0.1493, 0.8539, 0.9123], ["C", "2i", 0.212, 0.2136, 0.2793], ["C", "2i", 0.2538, 0.7978, 0.1629], ["C", "2i", 0.2573, 0.719, 0.3305], ["C", "2i", 0.2851, 0.3537, 0.9819], ["C", "2i", 0.3303, 0.3082, 0.1323], ["C", "2i", 0.3859, 0.7622, 0.3883], ["C", "2i", 0.4069, 0.6882, 0.5575], ["H", "2i", 0.0031, 0.5224, 0.2024], ["H", "2i", 0.0438, 0.9195, 0.6121], ["H", "2i", 0.1566, 0.6233, 0.4106], ["H", "2i", 0.1993, 0.1732, 0.7213], ["H", "2i", 0.2493, 0.1833, 0.3949], ["H", "2i", 0.3078, 0.5884, 0.6318], ["H", "2i", 0.3603, 0.8896, 0.0864], ["H", "2i", 0.3789, 0.4257, 0.8687], ["H", "2i", 0.3902, 0.7933, 0.6199], ["H", "2i", 0.4602, 0.3462, 0.1355], ["H", "2i", 0.4823, 0.8598, 0.3035], ["H", "2i", 0.4531, 0.3708, 0.4494], ["O", "2i", 0.1589, 0.2979, 0.6902], ["O", "2i", 0.2693, 0.954, 0.8137]], "relaxed_in": "r²SCAN+rVV10", "starting_structure": "a measured one from the Crystallography Open Database"}, "ground_state": {"method": "r²SCAN+rVV10", "program": "dft", "energy_above_hull_meV_per_atom": 197, "magnetic_order": "none"}, "notes_on_the_results": {"notes": ["Without the coupling, neither edge is a threefold level that lies clear of the other bands, so no split-off energy is given.", "The remaining notes are on the crystal's structure and ground state.", "Its volume ends 9% smaller than in the measured structure from which it began. The calculation leaves out thermal and zero-point expansion.", "In our tests on crystals of molecules, so narrow a gap in r²SCAN+rVV10 was typically 25 to 40% narrower than HSE06's, which may itself be too narrow."]}, "run_times": {"this_property": ["r²SCAN single point, 2 runs (54 atoms): 4 s (18 k-points) and 10 s (96 k-points) on 16 vCPUs (AMD EPYC).", "r²SCAN single point with band energies, 4 runs (54 atoms, 18 k-points): from 4 s (bands at 7 k-points) to 11 s (bands at 90 k-points) on 16 vCPUs (AMD EPYC), summing to 24 s.", "r²SCAN+SOC single point with band energies (54 atoms, 18 k-points, with a search for the band edges over many further k-points): 11 s on 16 vCPUs (AMD EPYC).", "Together these used 13 vCPU-minutes."]}}